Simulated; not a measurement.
{"formula": "Y2AgAu4Ga3", "space_group": "P-4m2", "property": "optical response and colour of a metal", "method": {"name": "r²SCAN", "program": "dft", "known_error": "In our tests on 21 metals, its reflectance near 633 nm missed the measured one by 4 percentage points in the median, but by 19 to 28 in copper, TiN and AuAl₂, and in an earlier test by 38 in VN."}, "notes": ["The spectrum is that of independent particles, without local fields or spin–orbit coupling. The free electrons' damping isn't calculated, but taken as 0.1 eV. The transitions between bands are smeared by 0.1 eV, and their lifetimes, which would smooth peaks and dips, are left out.", "A reflectance is a flat surface's at normal incidence, and the colour is that of its mirror reflection in daylight. They and ε are means over polarisations. The film is free-standing and has that mean ε, and the sunlight is AM1.5G. The sphere is far smaller than the wavelength, and a value for a range is a mean over photon energy.", "r²SCAN puts the filled d bands of Au too high, so any transitions from them begin too low, in a true metal by some tenths of an eV.", "The lowest plasmon is taken as the first energy at which ε₁ rises through zero with an ε₂ under 2, or under 5 if that zero is sharp. The strongest peak of energy loss can lie far higher. Over 8 eV ε₁ often grazes zero, so the plasmon can be many eV wide, and another zero could have counted. Its energy hasn't been tested against measurement."], "structure": {"cell": {"a": 4.199, "c": 11.329}, "sites": [["Y", "2g", 0, 0.5, 0.2585], ["Ag", "1a", 0, 0, 0], ["Au", "1c", 0.5, 0.5, 0.5], ["Au", "1d", 0, 0, 0.5], ["Au", "2g", 0, 0.5, 0.8482], ["Ga", "1b", 0.5, 0.5, 0], ["Ga", "2g", 0, 0.5, 0.6314]], "relaxed_in": "r²SCAN", "starting_structure": "a calculated one from the Alexandria database"}, "values": {"unscreened_plasma_energy_of_free_electrons_eV": 5.46, "least_unscreened_plasma_energy_over_polarisations_eV": 4.49, "polarisation_of_plasmon_and_onset": "across c", "lowest_plasmon_eV": 11.34, "interband_onset_eV": null, "reflectance_percent": {"450 nm": 41, "550 nm": 55, "633 nm": 69, "650 nm": 69}, "permittivity_at_633_nm": {"ε1": -10, "ε2": 9.5}, "interband_ε2": {"0.5 eV": 94, "0.75 eV": 52, "1 eV": 28, "1.25 eV": 16, "1.5 eV": 17, "2 eV": 8.6, "3 eV": 8.6, "5 eV": 6.9}, "plasmonic_quality_−ε1/ε2_at_633_nm": 1.1, "colour_CIELAB": {"L*": 80, "a*": 7, "b*": 16, "C*": 18}, "sunlight_absorbed_by_an_opaque_piece_percent": 32, "daylight_through_a_10_nm_film_percent": 45, "width_of_hyperbolic_range_eV": 0.0, "absorption_of_a_small_sphere_in_water_um2_per_um3": {"400 to 700 nm": 28, "700 to 1350 nm": 4.3}, "mean_interband_ε2_from_800_to_2500_nm": 36}, "ground_state": {"method": "r²SCAN", "program": "dft", "energy_above_hull_meV_per_atom": 70, "magnetic_order": "none"}, "notes_on_the_results": {"notes": ["The free electrons' plasma energy is 5.46 eV (5.9 across c and 4.5 along c). The plasmon is given for light polarised across c, where the crystal conducts best. That polarisation's ε₁ first rises through zero at 3.17 eV, but with an ε₂ of 8.0 that is too damped to count as a plasmon. The lowest zero that is sharp, or has little loss, is the plasmon at 11.34 eV.", "Up to 8 eV, the mean ε₂ of the transitions between bands has a local peak of 9.6 at 4.2 eV. For light polarised across c, the ε₂ of the transitions between bands is already over 1 at 0.3 eV, the lowest energy that is looked at, so no onset is given. A clear window, in which it stays under 1 just above the plasmon, is looked for only where the plasmon lies under 5 eV.", "At 633 nm, depending on the polarisation, it reflects 70% across c and 65% along c, a contrast of 5 points.", "The absorption of a small sphere of it in water has no strong, clear peak between 0.5 and 5 eV, but rises to 72 μm² per μm³ by 5 eV. The sphere's plasmon needs ε₁ near −3.5 and a small ε₂.", "From 2.76 eV to 3.17 eV, ε₁ is negative for one polarisation and positive for another. But to count as hyperbolic it has to be larger in size than ε₂ in both, and no such range is 0.05 eV wide. Within that stretch it comes nearest at 3.00 eV, where ε is −0.53 + 8.3i across c and 0.68 + 9.6i along c."]}, "run_times": {"this_property": ["r²SCAN single point with independent-particle optics (10 atoms, 288 k-points, 150 bands, k·p interpolation between the k-points): 1.8 min on 4 vCPUs (AMD EPYC)."]}}